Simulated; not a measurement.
{"property": "core-level binding energies and their shifts (XPS)", "surface": "amorphous Al₂O₃ with 7.2 F per nm²", "species": "AlMe2Cl (chlorodimethylaluminium), adsorbed whole. Its Al is bonded to 1 F of the surface; its Cl is bonded to 1 Al of the surface. Within the slab 1 Al–F bond opened.", "structure_from": "r²SCAN+rVV10 in our DFT code relaxed it, after a search with a learned potential. It's the lowest structure found in which the adsorbate stays whole, and its reactions, which may lead lower, weren't searched for. In that functional it lies at -1.97 eV from the clean slab and the free adsorbate.", "series": ["Core levels after adsorption of the methylaluminium chlorides on amorphous Al₂O₃ with 7.2 F per nm², changing the number of Cl", "Core levels after adsorption of compounds of Al on amorphous Al₂O₃ with 7.2 F per nm², changing the ligands", "Core levels after adsorption of AlMe2Cl on amorphous Al₂O₃, changing how the surface is ended"], "slab": "The slab was cut from a glass that the learned potential PET-MAD-S 1.6 quenched from the melt, and that r²SCAN+rVV10 relaxed to zero stress. Its lower part is held, and carries three split water molecules. That potential placed the water, and annealed the slab, and r²SCAN+rVV10 then chose among several forms. The top's F atoms took the places of the hydroxyls from four split water molecules. Here its cell has 37 Al, 53 O, 8 F, 12 H, 2 C and Cl in all, on 1.11 nm², which makes 0.90 of the added species per nm². This is one patch of 1.1 nm² of one glass, whose sites differ from each other and from other patches'. The clean face is metastable, as a rearranged form of a slab of 103 atoms lies about 1.2 eV lower in r²SCAN+rVV10.", "definition": "A binding energy is the energy that takes one electron out of that atom's core shell, with the other electrons relaxed and the nuclei held, as in the main line of an X-ray photoelectron spectrum (XPS). It counts from the clean face's vacuum level, with the substrate's own lines held where they are on the clean face, as spectra are aligned in practice. A measured spectrum counts from the sample's Fermi level, and so lies several eV lower, so it's the distances between the lines here, the substrate's included, that compare with one. A shift is this line less the other, so that a positive one is a higher binding energy. Its initial-state part is the change in the depth of the shell's Kohn–Sham level without a hole, and its final-state part is the rest, which is negative where the hole is better screened. Satellites, multiplets and vibrations are left out.", "method": "Plane-wave PAW DFT in VASP 6.6.1, in r²SCAN, HSE06 and PBEsol, all on that one structure, with a cutoff of 450 eV, real-space projectors, Gaussian smearing of 0.05 eV, the Γ point, and the Coulomb kernel cut off across the vacuum. The PAW files are Al_GW, O, F, H, C and Cl_GW. Each energy is the difference of two self-consistent total energies, with and without the hole (ΔSCF). The hole is spherical and has no spin, and the rest of the core is frozen. The runs have no spin. The electron leaves the slab. Our own classical correction turns the thin slab, with a hole in every cell, into a thick solid with one hole. It treats the hole as a charge in a layered dielectric (after Komsa and Pasquarello, Phys. Rev. Lett. 110, 095505, 2013), whose permittivity is the slab's own answer to a field in r²SCAN. With a hole the bands' fillings are held, with few or no empty bands, so VASP's warnings of too few bands and of their order are expected. The energy is minimised until a step gains under 3 meV, or for at most 16 steps (twice, if those still gain over 30), in PBEsol from the ground state's orbitals, and then in each other functional from the last one's. That aims at the state which grows out of the ground state, though where the hole pulls an empty level down, electrons can drift into it. Charges are Bader's, from critic2, and count the hole's own. They're only a rough guide to a shift, since a hole makes its atom's basin swell, and the border between two atoms of one element moves easily. So a species' gain of Bader electrons overstates what the hole draws from the slab, most of all where its atom is bonded to the surface. A bond here is a distance within about 0.4 Å of the sum of two covalent radii.", "scale": "The calculation gives only differences, so each functional is made to match one measured line of each element, which no shift depends on: Al 2p3/2 at 72.7 eV from the Fermi level in aluminium (as given by Preobrajenski et al., 2021), with HSE06 made to match r²SCAN on AlCl3 gas instead; Cl 2p3/2 at 207.39 eV in HCl gas (as given by Beach, 1985); C 1s at 290.84 eV in CH4 gas (as given by Wang and Chong, 2025); F 1s at 694.31 eV in HF gas (as given by Beach, 1985); O 1s at 539.9 eV in H2O gas (as given by Ozaki et al., 2016). ", "known_errors": "Our lab check was on OH, water and small molecules on oxides, half of them on TiO₂. r²SCAN missed 14 measured shifts between two lines of one element in one sample by 0.30 eV on average, or 11% of their mean size (HSE06 by 0.31 eV and PBEsol by 0.29 eV), and by 1.1 at most, and had the right sign in 14 of the 14 of 0.2 eV or more. It missed 4 distances between lines of unlike elements by 0.34 eV on average, or 0.16% (HSE06 by 0.26 eV and PBEsol by 0.53 eV), and by 0.5 at most. That met our own marks. It had no case like this one, with such a species on this sort of substrate, so these values' errors may be larger. The scale of Al is set in a metallic crystal, and carries over to other materials less well. On such scales r²SCAN's binding energies of gases were off from measurements by -0.1 to +0.1 eV for Sn, -1.2 to -0.3 eV for Ti, -1.1 to -0.3 eV for Cr, +0.3 to +0.4 eV for Fe and +0.2 to +0.9 eV for Co (at most 0.3%), and no other element was tested. A distance between such a line and another element's has that error too, and shifts between like compounds should be surer. On the molecules by which we chose the PAW files, r²SCAN's shifts differed on average from those of all-electron PySCF, whose whole core relaxes, by 0.15 eV for Al (6%; 6 molecules; 0.09 eV in the final-state part alone), 0.09 eV for Cl (3%; 7 molecules; 0.03 eV in the final-state part alone), 0.05 eV for C (1%; 10 molecules; 0.03 eV in the final-state part alone), 0.03 eV for F (3%; 8 molecules; 0.01 eV in the final-state part alone) and 0.03 eV for O (2%; 8 molecules; 0.05 eV in the final-state part alone). In tests on a few insulators and semiconductors, a line moved by 0.03 eV on average and 0.16 at most with the holes twice as far apart, at the same coverage (21 holes, in PBEsol); by 0.03 eV on average and 0.10 at most with a thicker slab (9 holes, in PBEsol); by 0.01 eV on average and 0.08 at most with a finer k-mesh (15 holes, in PBEsol); by 0.03 eV on average and 0.13 at most with a cutoff of 600 eV and exact projectors (9 holes, in r²SCAN). Between our thin slabs of one compound, the distance of the substrate's own lines from each other varies by up to about 0.4 eV (0.7 in SrTiO₃). No shift of a surface species from a free molecule was checked against measurements, and such a one also has the error of the face's vacuum level. The lines are for this coverage, and include the field of the species in the other cells. In three PBEsol tests outside metals, a quarter of the coverage moved a line by 0.14 to 0.37 eV, or 14 to 27% of the species' change to the vacuum level. A line also depends on its structure: bonds 0.02 Å shorter moved one molecule's Hf 4f by 0.22 eV.", "substrate": {"about": "Its own lines are of a hole on one atom near the clean slab's middle, which is only 5 Å under its outermost atoms, moved by their initial-state shifts to the mean of that element's atoms there.", "binding_energy_eV": {"Al 2p3/2": {"r²SCAN": 81.18, "HSE06": 81.2, "PBEsol": 80.92}, "O 1s": {"r²SCAN": 537.72, "HSE06": 537.72, "PBEsol": 537.74}}, "standard_deviation_of_those_atoms'_levels_in_r²SCAN_eV": {"Al": 0.41, "O": 0.36}, "electronic_permittivity_in_the_slab's_middle_in_r²SCAN": 2.7, "change_of_the_vacuum_level_from_the_clean_face's_in_r²SCAN_eV": -0.14}, "lines": [{"line": "Al 2p3/2", "atom": "Al1", "which_is": "Al in AlMe2Cl, bonded to 2 C and Cl, and to F of the surface", "atoms_like_it_with_itself": 1, "bond_lengths_ang": {"C": [1.93, 1.94], "Cl": [2.34], "surface F": [1.84]}, "height_over_the_clean_face's_outermost_heavy_atom_ang": 1.4, "binding_energy_eV": {"r²SCAN": 80.08, "HSE06": 80.07, "PBEsol": 79.93}, "shifts": [{"from": "the substrate's own line", "eV": {"r²SCAN": -1.1, "HSE06": -1.13, "PBEsol": -0.99}, "initial-state_part_in_r²SCAN_eV": -1.31, "final-state_part_in_r²SCAN_eV": 0.21}, {"from": "free AlMe2Cl's Al bonded to 2 C and Cl", "eV": {"r²SCAN": -0.37, "HSE06": -0.37, "PBEsol": -0.44}, "initial-state_part_in_r²SCAN_eV": 0.38, "final-state_part_in_r²SCAN_eV": -0.75}], "in_r²SCAN": {"bader_charge_without_and_with_the_hole_e": [2.33, 2.44], "species'_gain_of_bader_electrons_with_the_hole": 0.12, "correction_for_the_hole's_images_already_included_eV": 3.22}}, {"line": "Cl 2p3/2", "atom": "Cl2", "which_is": "Cl in AlMe2Cl, bonded to Al, and to Al of the surface", "atoms_like_it_with_itself": 1, "bond_lengths_ang": {"Al": [2.34], "surface Al": [2.3]}, "height_over_the_clean_face's_outermost_heavy_atom_ang": 0.6, "binding_energy_eV": {"r²SCAN": 205.85, "HSE06": 205.85, "PBEsol": 205.8}, "shifts": [{"from": "free AlMe2Cl's Cl bonded to Al", "eV": {"r²SCAN": 0.5, "HSE06": 0.53, "PBEsol": 0.43}, "initial-state_part_in_r²SCAN_eV": 1.46, "final-state_part_in_r²SCAN_eV": -0.96}], "in_r²SCAN": {"bader_charge_without_and_with_the_hole_e": [-0.83, -0.03], "species'_gain_of_bader_electrons_with_the_hole": 0.11, "correction_for_the_hole's_images_already_included_eV": 3.09}}, {"line": "C 1s", "atom": "C3", "which_is": "C in AlMe2Cl, bonded to 3 H and Al", "atoms_like_it_with_itself": 2, "bond_lengths_ang": {"H": [1.09, 1.09, 1.09], "Al": [1.93]}, "height_over_the_clean_face's_outermost_heavy_atom_ang": 3.2, "binding_energy_eV": {"r²SCAN": 289.29, "HSE06": 289.35, "PBEsol": 289.37}, "shifts": [{"from": "free AlMe2Cl's C bonded to 3 H and Al", "eV": {"r²SCAN": -0.61, "HSE06": -0.59, "PBEsol": -0.62}, "initial-state_part_in_r²SCAN_eV": -0.03, "final-state_part_in_r²SCAN_eV": -0.58}], "in_r²SCAN": {"bader_charge_without_and_with_the_hole_e": [-0.7, -1.38], "species'_gain_of_bader_electrons_with_the_hole": 0.07, "correction_for_the_hole's_images_already_included_eV": 3.41}}, {"line": "Al 2p3/2", "atom": "Al4", "which_is": "surface Al bonded to F and 3 O, and to Cl of the species", "atoms_like_it_with_itself": 1, "bond_lengths_ang": {"F": [1.81], "O": [1.83, 1.88, 1.94], "species Cl": [2.3]}, "height_over_the_clean_face's_outermost_heavy_atom_ang": -1.6, "binding_energy_eV": {"r²SCAN": 81.79, "HSE06": 81.78, "PBEsol": 81.44}, "shifts": [{"from": "the substrate's own line", "eV": {"r²SCAN": 0.61, "HSE06": 0.59, "PBEsol": 0.51}, "initial-state_part_in_r²SCAN_eV": 0.59, "final-state_part_in_r²SCAN_eV": 0.02}], "in_r²SCAN": {"bader_charge_without_and_with_the_hole_e": [2.51, 2.9], "correction_for_the_hole's_images_already_included_eV": 2.85}}, {"line": "F 1s", "atom": "F5", "which_is": "surface F bonded to Al, and to Al of the species", "atoms_like_it_with_itself": 1, "bond_lengths_ang": {"Al": [1.75], "species Al": [1.84]}, "height_over_the_clean_face's_outermost_heavy_atom_ang": 0.4, "binding_energy_eV": {"r²SCAN": 693.48, "HSE06": 693.39, "PBEsol": 693.31}, "in_r²SCAN": {"bader_charge_without_and_with_the_hole_e": [-0.89, -0.07], "correction_for_the_hole's_images_already_included_eV": 3.07}}, {"line": "Al 2p3/2", "atom": "Al6", "which_is": "surface Al bonded to F and 3 O", "atoms_like_it_with_itself": 1, "bond_lengths_ang": {"F": [1.65], "O": [1.76, 1.83, 1.85]}, "height_over_the_clean_face's_outermost_heavy_atom_ang": -1.6, "binding_energy_eV": {"r²SCAN": 81.05, "HSE06": 81.08, "PBEsol": 80.79}, "shifts": [{"from": "the substrate's own line", "eV": {"r²SCAN": -0.13, "HSE06": -0.12, "PBEsol": -0.13}, "initial-state_part_in_r²SCAN_eV": -0.53, "final-state_part_in_r²SCAN_eV": 0.4}], "in_r²SCAN": {"bader_charge_without_and_with_the_hole_e": [2.49, 2.96], "correction_for_the_hole's_images_already_included_eV": 2.81}}], "agreement_of_the_functionals": {"shifts_whose_sign_they_agree_on": 6, "shifts_whose_sign_they_disagree_on": 0, "their_mean_span": "0.07 eV, or 13% of the shifts' mean size"}, "clean_face's_top_atoms'_binding_energies_in_r²SCAN_eV": ["F bonded to 2 Al, 0.0 Å deep: 692.31", "F bonded to 2 Al, 1.3 Å deep: 693.33", "Al bonded to 2 F and 2 O, 1.0 Å deep: 81.18", "Al bonded to 2 F and 2 O, 2.4 Å deep: 81.94", "F bonded to Al, 0.5 Å deep: 690.53", "F bonded to Al, 1.5 Å deep: 691.86", "Al bonded to 2 F and 3 O, 1.5 Å deep: 81.08", "Al bonded to F and 4 O, 2.0 Å deep: 82.10", "Al bonded to 4 O and 2 F, 2.7 Å deep: 81.97", "Al bonded to 4 O, 2.9 Å deep: 80.53", "Al bonded to 4 O, 2.7 Å deep: 81.53"], "structure": {"about": "In Å, with z along the outward normal. The atoms with lines are numbered, and the rest of the species and the slab's nearest atoms follow.", "cell_ang": [[10.363, 0.0, 0.0], [-0.074, 10.699, 0.0], [0.0, 0.0, 25.0]], "atoms": ["Al1 0.00 0.00 0.00", "Cl2 0.14 2.21 -0.75", "C3 0.73 0.06 1.79", "Al4 0.53 2.35 -3.01", "F5 1.33 -0.75 -1.03", "Al6 0.82 -2.95 -3.03", "C -1.71 -0.70 -0.59", "H -2.05 -0.24 -1.52", "H -2.48 -0.49 0.16", "H -1.69 -1.78 -0.74", "H 0.78 -0.94 2.23", "H 0.11 0.67 2.46", "H 1.74 0.48 1.81", "F 1.05 -3.57 -1.52", "Al 2.40 -0.56 -2.40", "O -0.23 -1.60 -3.42", "F 1.91 3.48 -2.67", "O -0.93 1.35 -3.50", "O -0.41 -4.01 -3.88", "O 2.41 -2.09 -3.41", "O 1.64 0.84 -3.16", "O -0.61 3.76 -3.67", "O 1.53 2.68 -5.03", "Al -1.36 -2.57 -4.59", "Al -1.95 2.66 -4.13", "F 3.94 -0.34 -1.85", "F -2.81 -2.25 -3.45", "Al 2.86 3.68 -4.17", "Al 2.44 1.05 -4.83", "Al -0.44 -0.11 -4.31", "O 1.82 -5.41 -4.54", "Al 0.03 -5.55 -4.58", "O -3.85 0.63 -3.96", "O -0.07 -2.71 -6.04", "Al -3.47 -0.94 -4.45", "O 0.95 -0.03 -5.42", "O 3.82 2.16 -4.06"]}, "run_times": ["the ground state of a slab in VASP, in PBEsol and then r²SCAN and then HSE06, with its answer to a field (113 atoms): 1,136 s on 16 vCPUs (AMD EPYC).", "a core hole of a slab in VASP, in PBEsol and then r²SCAN and then HSE06, 6 runs (113 atoms): 463 to 1,262 s each on 16 vCPUs (AMD EPYC, Intel Xeon)."]}